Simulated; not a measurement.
{"material": "A free film of α (corundum, R-3c) Al2O3 with (11-20) faces, 2 layers of cations thick, at its crystal's own lattice, bare", "series": ["A free film of α (corundum, R-3c) Al2O3 with (11-20) faces, at its crystal's own lattice, bare. What changes is the thickness.", "A free film of a compound in the phase α (corundum, R-3c) with (11-20) faces, 2 layers of cations thick, at its crystal's own lattice, bare. What changes is the compound."], "method": "Plane-wave PAW DFT in VASP 6.6.1, with static nuclei and a 600 eV cutoff, on a neutral periodic film of Al8O12 with 14 Å of vacuum and a dipole correction. It was cut from the crystal's r²SCAN+rVV10 structure (indexed on a cell of 4.750, 4.750 and 12.963 Å at 90.0°, 90.0° and 120.0°), with a face of 5.118 × 6.982 Å at 84.2°. Energies are on a 2×2 k-mesh that is shifted off Γ. Levels are on a 4×2 one with Γ, which can miss a band's edge, and so are HSE06's energies, as differences from r²SCAN+rVV10's. One-shot HSE06 is HSE06's energy and levels on r²SCAN+rVV10's orbitals, without self-consistency. There is no vibrational energy, substrate or electrode. The learned potential PET-MAD, with an electrostatic term of ours, relaxed 231 arrangements of a face on 1 cut between the layers of cations, with the inside held, and then 20 whole films. It also relaxed 8 starts made from the forms that like films take at another thickness or strain, in a smaller cell or in a like compound. With steps from PET-MAD, r²SCAN+rVV10 relaxed 2 structures, and this is the lowest that keeps the phase. The others ended -2.19 eV from it. No larger cell was searched, and no other phase unless this film or a like one fell into it. Every atom was free, with no symmetry. The other functionals' values are single points on that structure and on its crystal's. By our own marks, a film keeps its phase if at most a twentieth of its middle layers' bonds break, as few are new, and as vectors they lie within 0.35 Å of the crystal's on average. A bond that moves by over 1.2 Å counts as broken.", "known_errors": ["r²SCAN+rVV10's bare surface energies, as means over Wulff shapes, against 17 measured on oxides, nearly all by calorimetry on powders: 28% off on average (our mark is 25%), and 7 are too large in size; the changes between them are 79% off (mark 50%), and 37 of 49 go the right way. This missed our marks. The measurements disagree too: monoclinic ZrO2 has 3.45 J/m² by its heat of solution (Radha et al., 2009), and 1.93 by that of adsorbing water (Drazin and Castro, 2015).", "r²SCAN+rVV10's shifts of the outer atoms, against 18 from diffraction on TiO2, Al2O3, MgO and ZnO: 64% off on average (our mark is 40%), and 12 are too large in size; 16 of 18 have the right sign. This missed our marks.", "The crystals' ionisation energies in HSE06, one-shot or self-consistent, against 9 from photoemission on oxides and GaN: 7% off on average (our mark is 10%), and 3 are too large in size; the changes between them are 71% off (mark 50%), and 24 of 27 go the right way. This missed our marks.", "A search with twice the effort, from another seed, found a lower form, by over 0.02 J/m², in 0 of 40 bare films that keep their phase. The largest gain was 0.00 J/m², or 0% of their mean surface energy.", "The records give the forms so found, but a film with no such start may have missed as much.", "In PBEsol, Quantum ESPRESSO's energies for each area differ from VASP's by 1.1% on average, in 82 of our bare films.", "On average over the 27 of our bare Al2O3 films that had both, one-shot HSE06 differs from self-consistent HSE06 by 0.2% in the energy for each area, +0.06 eV (+0.8%) in the ionisation energy and -0.01 eV (-0.2%) in the gap."], "doubts": ["Some of these results are doubtful; see the notes after them."], "thickness_at_the_crystal's_density_nm": 0.47, "r²SCAN+rVV10_phase": "Of the 24 bonds that its middle has as cut, it has broken 0, and it has made 0 new. As vectors they lie 0.22 Å from the crystal's. The coordination there is 4.6. So it keeps its phase. It is only metastable, as another film that was found lies 2.19 eV a cell (273 meV per cation) lower in r²SCAN+rVV10, at the same lattice. Of the 24 bonds that that one's middle has as cut, it has broken 14, and it has made 0 new. As vectors they lie 1.51 Å from the crystal's. The coordination there is 4.1. So it has left its phase, as it was cut.", "energies": {"about": "The film's energy over that of its crystal, for the area of its two faces, so it's their mean.", "surface_energy_J_per_m2": {"r²SCAN+rVV10": 2.405, "r²SCAN": 2.185, "PBEsol": 2.054, "LDA": 2.293, "one-shot HSE06": 2.021, "HSE06": 2.016, "spread_as_percent_of_the_main_value": 16}, "the_compound's_usual_phase": "α (corundum, R-3c)", "the_film's_energy_over_that_phase's_crystal_meV_per_cation": {"r²SCAN+rVV10": 1333.9, "r²SCAN": 1211.7, "PBEsol": 1139.2, "LDA": 1272.1, "one-shot HSE06": 1120.9, "HSE06": 1118.0}}, "r²SCAN+rVV10_stress": {"about": "The film's stress beyond its crystal's, as the mean of its two faces. It's positive where a face would shrink, and x is along the cell's first axis.", "surface_stress_N_per_m": {"xx": 0.08, "yy": 3.0, "xy": -1.52}}, "levels_eV": {"the_top's_vacuum_over_the_bottom's": {"r²SCAN+rVV10": 0.0, "r²SCAN": 0.0, "PBEsol": 0.0, "LDA": 0.0, "HSE06": 0.0}, "about_the_edges": "Against the vacuum beside each face. The film's own edges are its last filled and first empty levels, wherever in the film they lie. The crystal's edges are those of the bulk, placed by the mean potential at the middle layers' cations, so they leave out surface states and confinement.", "the_film's_own_edges": {"r²SCAN+rVV10": {"top": {"ionisation_energy": 6.98, "electron_affinity": 3.35}, "bottom": {"ionisation_energy": 6.99, "electron_affinity": 3.36}, "gap": 3.63}, "one-shot HSE06": {"top": {"ionisation_energy": 7.83, "electron_affinity": 3.18}, "bottom": {"ionisation_energy": 7.83, "electron_affinity": 3.18}, "gap": 4.65}, "HSE06": {"top": {"ionisation_energy": 7.75, "electron_affinity": 3.09}, "bottom": {"ionisation_energy": 7.75, "electron_affinity": 3.09}, "gap": 4.66}}, "the_crystal's_edges": {"r²SCAN+rVV10": {"top": {"ionisation_energy": 8.42, "electron_affinity": 1.23}, "bottom": {"ionisation_energy": 8.42, "electron_affinity": 1.23}, "gap": 7.19}, "one-shot HSE06": {"top": {"ionisation_energy": 9.24, "electron_affinity": 1.1}, "bottom": {"ionisation_energy": 9.24, "electron_affinity": 1.1}, "gap": 8.14}, "HSE06": {"top": {"ionisation_energy": 9.17, "electron_affinity": 1.0}, "bottom": {"ionisation_energy": 9.17, "electron_affinity": 1.0}, "gap": 8.17}}}, "r²SCAN+rVV10_structure": {"about": "Coordinations are Hoppe's effective ones, with their weighted bond lengths. An anion's charge is Bader's, with its hydrogens'. A face's anions are those down to 1.2 Å under its outer layer of cations.", "space_group_within_0.05_A": "P2/c", "its_cut_leaves_two_like_faces": true, "the_crystal": {"coordination": 5.8, "bond_A": 1.899, "bader_charge_e": 2.52, "anions": ["6 O on 4 cations at 1.91 Å, -1.68 e"]}, "layers_of_cations_from_the_top": {"coordination": [4.6, 4.6], "bond_A": [1.855, 1.855], "bader_charge_e": [2.5, 2.5]}, "spacings_between_them_A": [2.313], "their_changes_from_the_crystal's_percent": [-2.6], "each_face's_anions_and_any_foreign_ones_inside": {"top": ["1 O on 2 cations at 1.72 Å, -1.62 e", "2 O on 3 cations at 1.84 Å, -1.65 e", "3 O on 4 cations at 1.94 Å, -1.69 e"], "bottom": ["1 O on 2 cations at 1.72 Å, -1.62 e", "2 O on 3 cations at 1.84 Å, -1.65 e", "3 O on 4 cations at 1.94 Å, -1.69 e"]}, "cell_A": [[5.118, 0.0, 0.0], [0.71, 6.946, 0.0], [0.0, 0.0, 18.1]], "fractional_positions": {"O": "0.0011 0.7495 0.6126; 0.6486 0.0997 0.6012; 0.3535 0.3993 0.6012; 0.6457 0.5986 0.5333; 0.3564 0.9004 0.5333; 0.0010 0.2495 0.5236; 0.5011 0.2495 0.4764; 0.1457 0.5986 0.4667; 0.8564 0.9004 0.4667; 0.1486 0.0997 0.3988; 0.8535 0.3993 0.3987; 0.5010 0.7495 0.3874", "Al": "0.6849 0.3457 0.5643; 0.3171 0.1533 0.5643; 0.7402 0.8616 0.5635; 0.2620 0.6374 0.5635; 0.7619 0.6373 0.4365; 0.2402 0.8616 0.4365; 0.8172 0.1533 0.4357; 0.1849 0.3457 0.4357"}}, "notes_on_the_results": {"doubts": ["Any faces with which it leaves its phase are passed over, so its faces needn't be those that it has at other thicknesses.", "No barrier towards the lower film was calculated, so this one may only rest on a shoulder on the way there."]}, "run_times": ["a crystal's r²SCAN+rVV10 relaxation in VASP, with steps from PET-MAD (10 atoms): 409 s on 8 vCPUs (AMD EPYC).", "a search of the faces with the learned potential PET-MAD, 2 runs (20 atoms): 84 to 153 s each on 16 vCPUs (AMD EPYC).", "a film's r²SCAN+rVV10 relaxation in VASP, with steps from PET-MAD, 2 runs (20 atoms): 195 to 435 s each on 16 vCPUs (AMD EPYC).", "relaxations with the learned potential PET-MAD, 2 runs (20 atoms): 42 to 43 s each on 8 vCPUs (AMD EPYC, Intel Xeon).", "a film's single points in VASP, in r²SCAN+rVV10, r²SCAN, PBEsol and the LDA, with Bader's charges by critic2 (20 atoms): 294 s on 16 vCPUs (Intel Xeon).", "a film's one-shot HSE06 single point in VASP, after one in r²SCAN+rVV10 (20 atoms): 158 s on 16 vCPUs (Intel Xeon).", "a film's HSE06 single point in VASP, after one in r²SCAN+rVV10 (20 atoms): 455 s on 16 vCPUs (AMD EPYC).", "a crystal's single points in VASP, in r²SCAN+rVV10, r²SCAN, PBEsol and the LDA, with Bader's charges by critic2, 2 runs (10 atoms): 185 to 260 s each on 8 vCPUs (AMD EPYC).", "a crystal's one-shot HSE06 single point in VASP, after one in r²SCAN+rVV10, 2 runs (10 atoms): 212 to 222 s each on 8 vCPUs (AMD EPYC).", "a crystal's HSE06 single point in VASP, after one in r²SCAN+rVV10, 2 runs (10 atoms): 780 to 1,786 s each on 32 vCPUs (AMD EPYC).", "a crystal's r²SCAN+rVV10 relaxation in VASP, with steps from PET-MAD (10 atoms): 394 s on 16 vCPUs (Intel Xeon)."]}